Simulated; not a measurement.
{"material": "amorphous HfSiO₄", "defect": "As in place of Hf", "method": "These results are calculated by density functional theory, in the hybrid HSE06 unless a key names another functional. The film is modelled by 6 periodic cells, with no surface, which were chosen from 8 for a low energy, a wide gap and few dangling bonds. First the learned potential PET-MAD-S 1.6 quenched them from the melt at about 70 K/ps, with springs to keep hot anions from pairing. r²SCAN then aged each by keeping whichever of over 100 local disturbances lowered it, and r²SCAN+rVV10 relaxed it to zero stress. Plain r²SCAN then relaxed its atoms once more. Each site is a random Hf atom of a cell. The film only relaxes about the defect, and isn't melted or annealed with it, so an impurity that was there during growth may be bonded otherwise. Our plane-wave PAW DFT code relaxed each charge at fixed volume and spin, first in r²SCAN (500 eV) from distorted starts and from the neighbouring charges' structures, and then in HSE06 (450 eV) from the best of those, at Γ. Spin–orbit coupling and zero-point motion are left out. Charged cells have Kumagai and Oba's correction, and vertical levels that of Gake et al., both in our own code, with the film's dielectric constants from perturbation theory in r²SCAN, at Γ in one to three of its cells.", "known_error": "In our tests, mostly on vacancies, H and main-group guests in oxides and nitrides, a site's thermodynamic level in HSE06 moved by 0.05 eV in VASP at the same structures (root mean square), by 0.2 in a cell four times as large, and by 0.2 with 60% more starts, which moved a mean of six sites by 0.1. Most hardly moved, and a few by 1 eV or more. Those starts moved HSE06's vertical levels by 0.4 eV, and formation energies in both HSE06 and r²SCAN by 0.2, apart from two sites in Si₃N₄. Where we compared them, HSE06's gaps of such cells lay from about 1.5 eV under measured ones (SiO₂ and AlN) to about 1 over (Nb₂O₅), so whether a level near an edge is in a real film's gap isn't settled.", "check_against_measurements": "In HSE06, eleven vertical levels in amorphous oxides were 0.9 eV from measured absorption, photoemission and detrapping energies (root mean square), which misses our bar of 0.6, though an absorption also has the attraction that these leave out. The error in a change was 1.2 eV, against 2.1 for predicting none. HSE06's thermodynamic levels in two silicate glasses failed against redox potentials in melts: under 80% of pairs were in order, and changes were worse than predicting none. A melt compensates each charge and these cells don't, and the errors follow the defect's charge, by about 1 eV for each unit.", "definitions": "A level is the Fermi level at which two relaxed charges are equal in energy, whatever barrier lies between them. A vertical level keeps the atoms of its first charge, and has no attraction between electron and hole. Each method's edges are its own highest filled and lowest empty levels of the same cell with nothing added. They can be tail states, and they and the film's own traps can lie on the miscoordinated atoms that a fast quench leaves. U is the level at which a charge gains an electron less that at which it loses one. It is given only at sites where every carrier is on or beside the defect, and the spin on the As changes in both steps with no bond between anions made or broken, so its mean needn't be the difference of the mean levels. A carrier counts as spread if under about half of it lies in a sphere of 15 atoms' volume. So small a cell can't hold a shallow, hydrogen-like state. A state with no unpaired electron is spin-restricted. Each method has its own state of each charge, which is the lowest that it found, except that one with a spread carrier has to be 0.7 eV lower to count, and one with a carrier trapped elsewhere 0.5 eV. Charges that weren't tried can be lower, as the film itself can trap further carriers. A bond is any contact within 0.45 Å of the covalent radii's sum that no third atom bridges at over 80°. Formation energies have the Fermi level at the method's own valence edge, and exchange atoms with black As and hcp Hf. They leave out what the glass itself gained, where undoing the defect shows a gain. If the As held all the change, its formal valence would be the charge plus 4.", "charges_tried": ["+1", "0", "−1"], "sites": 6, "levels": [{"charges": "+1/0", "above_valence_edge_in_hse06_ev": {"mean": 2.8, "standard_deviation": 0.51, "sites": 6}, "below_conduction_edge_in_hse06_ev": {"mean": 3.13, "standard_deviation": 0.48, "sites": 6}, "above_valence_edge_by_site_in_hse06_ev": [2.91, 3.56, 2.94, 2.85, 2.01, 2.56], "above_valence_edge_in_r2scan_ev": {"mean": 1.86, "standard_deviation": 0.53, "sites": 6}}, {"charges": "0/−1", "above_valence_edge_in_hse06_ev": {"mean": 1.84, "standard_deviation": 0.44, "sites": 6}, "below_conduction_edge_in_hse06_ev": {"mean": 4.1, "standard_deviation": 0.42, "sites": 6}, "above_valence_edge_by_site_in_hse06_ev": [1.57, 2.63, 1.58, 2.0, 1.43, 1.83], "above_valence_edge_in_r2scan_ev": {"mean": 1.07, "standard_deviation": 0.43, "sites": 6}}, {"charges": "+1/−1", "above_valence_edge_in_hse06_ev": {"mean": 2.32, "standard_deviation": 0.45, "sites": 6}, "below_conduction_edge_in_hse06_ev": {"mean": 3.62, "standard_deviation": 0.42, "sites": 6}, "above_valence_edge_by_site_in_hse06_ev": [2.24, 3.1, 2.26, 2.43, 1.72, 2.19], "above_valence_edge_in_r2scan_ev": {"mean": 1.46, "standard_deviation": 0.46, "sites": 6}}], "vertical_levels": [{"from_charge": "+1", "to_charge": "0", "above_valence_edge_in_hse06_ev": {"mean": 5.18, "standard_deviation": 0.42, "sites": 5}, "below_conduction_edge_in_hse06_ev": {"mean": 0.78, "standard_deviation": 0.38, "sites": 5}, "above_valence_edge_by_site_in_hse06_ev": [5.05, 5.73, 5.32, 5.24, 4.57, null], "notes_on_hse06": ["At 1 of the 6 sites there is no value, as a carrier lay away from the defect, the orbital nearest the gap wasn't the defect's, the changed state wasn't found on it, or a calculation failed. The mean leaves such sites out."]}, {"from_charge": "0", "to_charge": "+1", "above_valence_edge_in_hse06_ev": {"mean": 0.36, "standard_deviation": 0.7, "sites": 6}, "below_conduction_edge_in_hse06_ev": {"mean": 5.58, "standard_deviation": 0.69, "sites": 6}, "above_valence_edge_by_site_in_hse06_ev": [0.37, 1.59, -0.37, 0.62, -0.18, 0.12], "notes_on_hse06": ["At 2 of the 6 sites it lies within the valence band."]}, {"from_charge": "0", "to_charge": "−1", "above_valence_edge_in_hse06_ev": {"mean": 3.71, "standard_deviation": 0.61, "sites": 6}, "below_conduction_edge_in_hse06_ev": {"mean": 2.23, "standard_deviation": 0.6, "sites": 6}, "above_valence_edge_by_site_in_hse06_ev": [3.43, 4.81, 3.21, 3.91, 3.16, 3.76]}, {"from_charge": "−1", "to_charge": "0", "above_valence_edge_in_hse06_ev": {"mean": 0.32, "standard_deviation": 0.27, "sites": 6}, "below_conduction_edge_in_hse06_ev": {"mean": 5.62, "standard_deviation": 0.26, "sites": 6}, "above_valence_edge_by_site_in_hse06_ev": [0.22, 0.81, 0.11, 0.4, 0.09, 0.32]}], "u_by_charge_in_hse06_ev": {"0": {"mean": -0.96, "standard_deviation": 0.32, "sites": 6}}, "states_in_hse06": [{"charge": "+1", "sites_where_it_is_the_lowest_of_the_charges_tried_somewhere_in_the_gap": 6, "sites_by_unpaired_electrons": {"0": 6}, "bonds_of_the_added_As": {"O": {"mean_number": 5.0, "mean_length_angstrom": 1.79}}, "formation_energy_in_r2scan_ev": {"mean": 6.59, "standard_deviation": 0.66, "sites": 6}}, {"charge": "0", "sites_by_where_its_carriers_lie": {"on or beside the defect": 6}, "sites_where_it_is_the_lowest_of_the_charges_tried_somewhere_in_the_gap": 0, "sites_by_unpaired_electrons": {"1": 6}, "sites_by_element_with_most_spin": {"As": 6}, "spin_on_the_added_As_where_the_state_has_unpaired_electrons": {"mean": 0.4, "standard_deviation": 0.03, "sites": 6}, "bonds_of_the_added_As": {"O": {"mean_number": 4.3, "mean_length_angstrom": 1.88}}, "formation_energy_in_r2scan_ev": {"mean": 8.44, "standard_deviation": 0.55, "sites": 6}}, {"charge": "−1", "sites_by_where_its_carriers_lie": {"on or beside the defect": 6}, "sites_where_it_is_the_lowest_of_the_charges_tried_somewhere_in_the_gap": 6, "sites_by_unpaired_electrons": {"0": 6}, "bonds_of_the_added_As": {"O": {"mean_number": 3.0, "mean_length_angstrom": 1.81}}, "formation_energy_in_r2scan_ev": {"mean": 9.51, "standard_deviation": 0.65, "sites": 6}}], "film": {"cells": 6, "atoms_in_a_cell": {"Hf": 18, "O": 72, "Si": 18}, "atoms_of_all_its_cells_by_number_of_bonds_in_r2scan": {"Hf": {"5": 20, "6": 59, "7": 25, "8": 4}, "O": {"2": 219, "3": 196, "4": 17}, "Si": {"4": 107, "5": 1}}, "density_in_r2scan_rvv10_g_per_cm3": 5.42, "static_dielectric_constant_in_r2scan": 9.19, "electronic_dielectric_constant_in_r2scan": 3.09, "gap_in_hse06_ev": 5.94, "gap_in_r2scan_ev": 4.77, "cells_found_to_trap_one_hole_stably_with_nothing_added_in_hse06": "6 of 6", "level_of_that_hole_above_valence_edge_in_hse06_ev": {"mean": 0.82, "standard_deviation": 0.19, "sites": 6}, "cells_found_to_trap_one_electron_stably_with_nothing_added_in_hse06": "6 of 6", "level_of_that_electron_above_valence_edge_in_hse06_ev": {"mean": 5.36, "standard_deviation": 0.13, "sites": 6}}, "run_times": ["a batch of r²SCAN relaxations in our DFT code, 80 runs (108 atoms): 13 to 584 s each on 16 vCPUs (AMD EPYC).", "a batch of HSE06 relaxations in our DFT code, 30 runs (108 atoms): 49 to 394 s each on 16 vCPUs (AMD EPYC).", "a batch of HSE06 single points in our DFT code, 6 runs (108 atoms): 217 to 337 s each on 16 vCPUs (AMD EPYC)."]}